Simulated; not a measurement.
{"formula": "YAl3(BO3)4", "space_group": "R32", "property": "the elastic constants, and the bulk, shear and Young's moduli", "method": {"name": "small strains, starting from the crystal as relaxed in r²SCAN+D3", "program": "our DFT code", "run_in": "r²SCAN+D3", "as_run": ["Our DFT code strained the relaxed crystal, in r²SCAN+D3."], "by_quantity": ["bulk modulus: r²SCAN+D3, Hill's mean"], "in_general": "The cell is strained slightly along each independent direction, its atoms are relaxed, and the elastic constants are read from the stresses, in the ground state's own method and magnetic order. The moduli are Hill's means for a dense polycrystal at 0 K. They say how a perfect crystal gives at first, and nothing of when it yields or breaks. Our DFT code, VASP or ABINIT gives the forces and stresses, and our own scripts fit the constants to them. Outside our DFT code they also relax the atoms, and they correct VASP's stress for its cutoff."}, "notes": ["Our DFT code strained the relaxed crystal, in r²SCAN+D3."], "values": {"bulk_modulus_in_GPa": 209, "shear_modulus_in_GPa": 92, "Young's_modulus_in_GPa": 241}, "structure": {"cell": {"a": 9.271, "c": 7.196}, "sites": [["Y", "3a", 0, 0, 0], ["Al", "9d", 0.444, 0, 0], ["B", "3b", 0, 0, 0.5], ["B", "9e", 0.5572, 0, 0.5], ["O", "9e", 0.1488, 0, 0.5], ["O", "9e", 0.4087, 0, 0.5], ["O", "18f", 0.0334, 0.8162, 0.188]], "relaxed_in": "r²SCAN+D3", "starting_structure": "a calculated one from the Materials Project"}, "notes_on_the_results": {"notes": ["Elastic constants in GPa (atoms relaxed under strains of about 1%, x along a and y in the plane of a and b): C₁₁ = 424, C₁₂ = 217, C₁₃ = 102, C₃₃ = 280, C₄₄ = 76.6, C₁₄ = 26.9.", "A polycrystal, by Hill's mean: bulk modulus 209 GPa, shear modulus 92.3 GPa, Young's modulus 241 GPa, Poisson's ratio 0.31."]}, "run_times": {"this_calculation": ["Our DFT code, r²SCAN+D3 relaxation in a fixed cell for the elastic constants, 5 runs (20 atoms, 100 k-points): from 9 s (3 steps) to 35 s (7 steps) on 16 vCPUs (AMD EPYC), summing to 2.0 min."]}}